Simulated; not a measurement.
{"formula": "Sc3Zn3Al2", "space_group": "Cmcm", "property": "magnetic ground state among collinear orders", "method": {"name": "r²SCAN", "program": "dft", "known_error": "On metals with no moment on V to Ni or in an f shell in our tests, it told rightly whether a magnet has a net moment or is an antiferromagnet in 4 of 7, gave moments to 7 of 18 that have no magnetic order, and made weak magnets' moments several times too large. Its competing phases and elements may have used any of our builds. Put on one zero, their energies agreed within 0.13 meV per atom in nine of ten, but about one magnetic run in fifty ended in another state."}, "notes": ["The moments are spins alone, and a site's is that within a sphere whose radius is about 0.4 of its atom's shortest bond.", "A label such as Sc1 counts that element's sites, in the structure's order.", "The polarisation is averaged over about 0.1 eV."], "caution": "Some of these results are doubtful; see the notes after them.", "structure": {"cell": {"a": 4.149, "b": 10.388, "c": 13.617}, "sites": [["Sc", "4c", 0, 0.1443, 0.25], ["Sc", "8f", 0, 0.4256, 0.1155], ["Zn", "4c", 0, 0.8542, 0.25], ["Zn", "8f", 0, 0.1034, 0.0418], ["Al", "8f", 0, 0.2845, 0.5928]], "relaxed_in": "r²SCAN", "starting_structure": "a calculated one from the Alexandria database"}, "values": {"magnetic_order": "ferromagnetic", "kind_of_order_is_decided_in_this_method": false, "net_moment_μB_per_formula_unit": 0.58, "magnetisation_T": 0.046, "site_moments_μB": {"Sc1": 0.13, "Sc2": 0.09}, "spin_polarisation_at_fermi_level_percent": 24, "list_of_orders": [{"order": "parallel spins", "energy_meV_per_magnetic_atom": 0}, {"order": "no moments", "energy_meV_per_magnetic_atom": 2.5}]}, "ground_state": {"method": "r²SCAN", "program": "dft", "energy_above_hull_meV_per_atom": 55}, "notes_on_the_results": {"notes": ["By their coarse meshes of k-points, the list's energies can be several meV off.", "The magnetic order is undecided, since a rougher run with opposed spins, which are slight within the atomic spheres, ended near or below parallel spins and wasn't followed up. The values are for the lowest of the other states. DFT often gives a metal weak moments that the real one lacks, so this one's may not be real.", "No state is clearly lower than this one, of those found from seven collinear starts. The list's distances and energies, per Sc, are from rougher runs with fewer k-points, on the structure relaxed from parallel spins. With the two compared states relaxed and with the full k-points, the best other state lies 4.1 meV per Sc higher. One rougher run, whose opposed spins are slight within the atomic spheres, ended 0.3 meV per Sc below parallel spins, and isn't counted among the other states. So parallel spins may lead by less or not at all."]}}